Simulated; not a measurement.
{"formula": "Sn2P2Se6", "space_group": "P2_1/c", "property": "the band gap in LAK, TASK, mTASK or HLE17, semilocal stand-ins for a hybrid", "method": {"name": "a meta-GGA made for gaps, starting from the crystal as relaxed in r²SCAN+rVV10", "program": "VASP 6.6.1", "settings": {"functional": "LAK"}, "run_in": "LAK", "in_general": "Each meta-GGA is self-consistent on the ground state's structure and magnetic order, without spin–orbit coupling. Against measured gaps, our mean signed errors for s–p semiconductors and for insulators over 4.5 eV were: TASK +0.1 and −0.5 eV, mTASK +0.4 and +0.5, LAK −0.2 and −2.4, HLE17 −0.3 and −1.7, and r²SCAN −0.6 and −2.5. All were low for oxides with empty d shells, and TASK averaged −0.7 in oxides and fluorides. VASP gives the levels, and our own scripts find the band edges. Any check in GPAW calls Libxc through a wrapper of our own for LAK and HLE17, and makes some of its PAW files afresh."}, "structure": {"cell": {"a": 6.852, "b": 7.673, "c": 11.909, "beta": 124.36}, "sites": [["Sn", "4e", 0.2482, 0.128, 0.2891], ["P", "4e", 0.1224, 0.6062, 0.0673], ["Se", "4e", 0.1048, 0.1881, 0.9412], ["Se", "4e", 0.2912, 0.6985, 0.9646], ["Se", "4e", 0.3783, 0.0065, 0.7669]], "relaxed_in": "r²SCAN+rVV10", "starting_structure": "a measured one from the Crystallography Open Database"}, "values": {"band_gap_in_LAK_in_eV": 1.61, "excess_of_the_least_direct_gap_over_the_band_gap_in_LAK_in_eV": 0.15}, "notes_on_the_results": {"notes": ["Band gap in LAK, by VASP, on the structure that r²SCAN+rVV10 gave: 1.61 eV, indirect, from a point near k = (0, 0.3, 0) to a point near k = (0.43, 0.02, −0.78). The least direct gap is 1.76 eV, at a point near k = (0.43, 0.01, −0.73). Here k is in the reciprocal axes of the conventional cell.", "Band gap in r²SCAN+rVV10 itself, by our DFT code in the ground state: 1.36 eV, indirect, from a point near k = (0, 0.3, 0) to a point near k = (0.42, 0.03, −0.76)."]}, "run_times": {"this_calculation": ["VASP, LAK ground state and band-edge search (20 atoms, 24 k-points): 13 min on 16 vCPUs (AMD EPYC)."]}}